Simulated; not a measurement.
{"formula": "CsTl2PaBr8", "space_group": "P2/m", "property": "relaxed structure and formation energy", "method": {"name": "r²SCAN+rVV10", "program": "dft", "known_error": "On compounds of Pa to Cm in our tests, with or without rVV10, it missed over 50 measured formation enthalpies by 0.07 to 0.08 eV per atom and 147 volumes by 2.2% on average. Its competing phases and elements may have used any of our builds. Put on one zero, their energies agreed within 0.13 meV per atom in nine of ten, but about one magnetic run in fifty ended in another state."}, "notes": ["The values with spin–orbit coupling rest on a further run, with no atom moved. All the others leave it out. With Pa to Cm we haven't tested the coupling's effect on the formation energy against measurement, and it can differ much between functionals and between programs.", "The hull is built from a list of measured and predicted phases of these elements, in the same method. Most of those were relaxed by a learned potential and then loosely by DFT, which in a few left the potential's cell as it was.", "In our tests the cohesive energies of Th to Cm missed by up to 1 eV per atom.", "Without spin–orbit coupling, which lowers free atoms of Tl, Pb, Bi and Po, the cohesive energy is too high.", "A label such as Br1 counts that element's sites, in the structure's order.", "Our list of phases has no other structure of this formula, so none was compared.", "Few compounds of Pa have been made, so a missing competing phase is likelier than usual.", "Protactinium has no stable isotope, so this crystal is radioactive.", "Where empty 5f levels set the gap, that in r²SCAN+rVV10 can be far narrower than a hybrid functional's, and we haven't tested it against measurement.", "With spin–orbit coupling a gap in r²SCAN+rVV10 is usually too narrow, so it needn't be nearer the real one than the gap without."], "caution": "Some of these results are doubtful; see the notes after them.", "values": {"formation_energy_eV_per_atom": -1.429, "energy_above_hull_meV_per_atom": 82, "cohesive_energy_eV_per_atom": 3.45, "band_gap_eV": 1.19, "gap_is_direct": false, "least_direct_gap_eV": 1.2, "density_g_per_cm3": 5.12, "volume_Å3_per_atom": 38.19, "magnetic_order": "none", "formation_energy_with_spin_orbit_eV_per_atom": -1.409, "band_gap_with_spin_orbit_eV": 1.04, "least_direct_gap_with_spin_orbit_eV": 1.06, "dimensions_of_bonding": 3, "is_polar": false, "nearest_neighbours_Å": {"Pa–Br": 2.68, "Tl–Br": 3.04, "Cs–Br": 3.69}, "neighbours": {"Cs": "8 Br (2 at 3.69, 4 at 3.73 and 2 at 3.78 Å)", "Tl": "6 Br (2 at 3.04, 2 at 3.48 and 2 at 3.51 Å, the nearest two 83° apart) [2 more Br at 4.13 Å]", "Pa": "6 Br (2 at 2.68 and 4 at 2.73 Å) [PaBr₆ octahedron]", "Br1": "2 Tl at 3.04 Å (97° apart) and 2 Cs at 3.69 and 3.78 Å", "Br2": "1 Pa at 2.68 Å and 2 Tl at 3.51 Å", "Br3": "1 Pa at 2.73 Å, 1 Tl at 3.48 Å and 1 Cs at 3.73 Å"}, "lowest_mixture_of_other_formulas": [{"formula": "CsPaBr6", "space_group": "C2/c", "share_of_atoms": 0.667, "formation_energy_eV_per_atom": -1.789, "structure_is_by_analogy": true}, {"formula": "TlBr", "space_group": "Pm-3m", "share_of_atoms": 0.333, "formation_energy_eV_per_atom": -0.954, "structure_is_from": "the Materials Project"}], "energy_above_that_mixture_meV_per_atom": 82}, "structure": {"cell": {"a": 6.29, "b": 10.359, "c": 7.573, "beta": 111.76}, "sites": [["Cs", "1a", 0, 0, 0], ["Tl", "2l", 0.5, 0.2198, 0.5], ["Pa", "1b", 0, 0.5, 0], ["Br", "2m", 0.6188, 0, 0.2861], ["Br", "2n", 0.4447, 0.5, 0.2261], ["Br", "4o", 0.0594, 0.31, 0.7732]], "relaxed_in": "r²SCAN+rVV10", "before_relaxation": {"source": "a calculated one from the Alexandria database", "space_group": "P2/m", "cell": {"a": 6.953, "b": 10.333, "c": 8.029, "beta": 93.18}, "sites": [["Cs", "1a", 0, 0, 0], ["Tl", "2l", 0.5, 0.2194, 0.5], ["Pa", "1b", 0, 0.5, 0], ["Br", "2m", 0.446, 0, 0.2514], ["Br", "2n", 0.3312, 0.5, 0.1926], ["Br", "4o", 0.1377, 0.3125, 0.7973]]}}, "notes_on_the_results": {"notes": ["DFT reaches this structure both by itself and after a learned potential has taken the relaxation's first steps. No distortion of lower symmetry was looked for, except any that an order of spins or orbitals brings, so the crystal may be unstable against one.", "The crystal's relaxation moved far from the starting structure.", "Through its 6 Br, Tl shares edges with 2 Tl and 2 Pa. Through its 6 Br, Pa shares edges with 4 Tl. That count leaves out Cs.", "The formation energy is relative to bcc Cs, hcp Tl, tetragonal Pa and solid Br₂.", "No moments survive from a start with parallel spins.", "The band gap is indirect, from a point near k = (0.19, 0, −0.26) to the zone-boundary point k = (0.5, 0, −0.5). The least direct gap lies at a point near k = (0.26, 0, −0.3). Here k is in the reciprocal axes of the conventional cell."]}, "run_times": {"relaxation_and_ground_state": ["The learned potential PET-MAD, first guess at the structure, which DFT may not use (12 atoms): 12 s on 4 vCPUs (AMD EPYC).", "r²SCAN+rVV10 single point, 3 runs (12 atoms): from 12 s (20 k-points) to 29 s (24 k-points, spin-polarised) on 4 vCPUs (Intel Xeon), summing to 67 s.", "r²SCAN+rVV10 relaxation, 4 runs (12 atoms): from 5 s (20 k-points, 2 steps) to 22 s (12 k-points, 10 steps) on 16 vCPUs (Intel Xeon), summing to 59 s.", "r²SCAN+rVV10 single point with band energies, 2 runs (12 atoms, 24 k-points): 4 s (bands at 44 k-points) and 13 s (bands at 74 k-points) on 16 vCPUs.", "r²SCAN+rVV10 single point with band energies (12 atoms, 24 k-points, bands at 11 k-points): 27 s on 4 vCPUs (Intel Xeon).", "r²SCAN+rVV10+SOC single point with band energies, 2 runs (12 atoms, 20 k-points): 12 s (bands at 12 k-points) and 17 s (with a search for the band edges over many further k-points) on 16 vCPUs (Intel Xeon).", "Together these used 35 vCPU-minutes."]}}